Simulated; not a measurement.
{"material": "Sr₀.₅Pb₀.₅Hf₀.₂₅Ti₀.₇₅O₃/CaHfO₃ on CaHfO₃(001)", "family": "junctions of perovskite oxides", "design": {"substrate": "CaHfO3", "face": "001", "first": "Sr0.5Pb0.5Hf0.25Ti0.75O3", "second": "CaHfO3"}, "junction": "Sr₀.₅Pb₀.₅Hf₀.₂₅Ti₀.₇₅O₃/CaHfO₃ on CaHfO₃(001)", "structure": "perovskite", "substrate": "CaHfO₃", "face": "(001)", "method": {"program": "dft", "version": "0.2.0 for most permittivities and relaxations of superlattices", "settings": "PAW at 520 eV. Each layer is relaxed in r²SCAN as a strained bulk crystal. Its band edges are those of a dielectric-dependent hybrid, which is PBE0 with its share of exact exchange set once to the inverse of the layer's electronic permittivity in r²SCAN. r²SCAN adds the shifts from a finer k-mesh and from spin–orbit coupling. The potentials at the atoms of an r²SCAN superlattice line up the two layers, whose middles are held while the interfaces relax, and the barriers are the mean of its two interfaces'."}, "check_against_measurements": {"summary": "The barrier for holes was compared with five measured junctions (Schafranek et al., 2011; Treske et al., 2015; Baniecki et al., 2017; Kim et al., 2019; Hoffmann et al., 2026), which are too few for a verdict. Two of the five are photoemission values that their authors think 0.3 and 0.4 eV too small, and two more junctions were left out since laboratories disagree. Its mean error was 0.58 eV in a value, more than the measured values' mean size of 0.34 eV, and 0.43 eV in a change between two junctions, which beats predicting no change (0.73 eV) only through one of the five. Two barriers calculated as 1.1 eV were measured as 0.16 and 0.30 eV, and one calculated as −0.54 eV as 0.15 eV. HSE06, which hadn't been chosen beforehand, did better on the same five, with 0.37 eV in a value and 0.16 eV in a change. The barrier for electrons did worse than predicting no change, with a mean error of 1.2 eV on six junctions, whose values were derived from valence offsets and gaps, or from tunnelling fits that their authors call underestimates (Kim et al., 2017 and 2019; Cho et al., 2021). Alloys and the gaps are unchecked.", "properties": {"barrier for holes": {"bar": "missed, with too few cases, an error in a change of 0.43 eV, against a bar of 0.35 and 0.73 for predicting no change, and an error in a value of 0.58 eV, against a bar of 0.17", "least_change_taken_as_resolved": "0.75 eV"}}, "failed": {"barrier for electrons": "an error in a change of 0.83 eV, against a bar of 0.13 and 0.27 for predicting no change"}}, "warnings": "An alloy is one small ordered cell, the interfaces are undoped, and the atoms don't vibrate. Whether a layer could be grown, or would relax its strain, separate or take another structure, is untested. Each bulk layer keeps a centre of inversion, so a ferroelectric is calculated unpolarised. The superlattice's free planes can polarise. In five junctions with a titanate, barring their moves in the plane changed the r²SCAN line-up by up to 0.05 eV. Relaxed in the DFT code's r²SCAN, eleven alloys' lattice constants lay from 0.1% below to 0.8% above the interpolated ones, so an alloy's strains can be out by that much. Two B cations in equal amounts are in rock-salt order, whose gap may be far from a random alloy's. The layers share an AO plane at one interface and a BO₂ plane at the other, and the barriers are the mean of the two. Those planes leave no charge even where the cations' valences differ, so any electron gas is left out.", "definitions": "The barrier for electrons is the second layer's conduction edge less the first's, and that for holes is the first's valence edge less the second's. Of the four methods, the last is the result, and the only one that the check against measurements speaks of. The substrate only sets the lattice in the plane. Strain is positive under tension, against a lattice that in an alloy is interpolated linearly between calculated ones.", "barriers_from_the_first_layer_into_the_second_eV": {"r²SCAN": {"electrons": 2.426, "holes": 0.72}, "HSE06": {"electrons": 2.393, "holes": 1.029}, "dielectric-dependent hybrid": {"electrons": 2.676, "holes": 1.395}, "that hybrid with spin–orbit coupling": {"electrons": 2.665, "holes": 1.365}}, "calculated_alignment": "straddling (type I)", "layers": [{"material": "Sr₀.₅Pb₀.₅Hf₀.₂₅Ti₀.₇₅O₃", "is_an_ordered_model_of_an_alloy": true, "strains_along_the_cell_vectors_in_the_plane_percent": [0.61, 0.61], "principal_strains_in_the_plane_percent": [0.61, 0.61], "strain_along_the_growth_percent": -0.21, "mean_bonds_A": {"Hf–O": 2.066, "Ti–O": 1.978}, "mean_B_O_B_angles_degrees": {"in the plane": 168.3, "across the plane": 168.4}, "electronic_permittivity_r2scan": 6.06, "share_of_exact_exchange": 0.165, "orbitals_of_the_edges_r2scan": {"valence": {"O 2p": 0.756, "Pb 6s": 0.24}, "conduction": {"Ti 3d": 0.995}}, "gap_eV": {"r²SCAN": 1.8, "HSE06": 2.638, "dielectric-dependent hybrid": 2.693, "that hybrid with spin–orbit coupling": 2.668}, "structure_before_relaxing_A": {"symbols": ["O", "O", "O", "O", "O", "O", "O", "O", "O", "O", "O", "O", "Hf", "Ti", "Ti", "Ti", "Sr", "Pb", "Sr", "Pb"], "cell": [[5.641, 0.0, 0.0], [0.0, 5.641, 0.0], [0.0, 0.0, 7.901287]], "positions": [[1.269225, 1.551275, -0.19752], [4.089725, 1.269225, 0.19752], [1.551275, 4.371775, -0.19752], [4.371775, 4.089725, 0.19752], [0.282068, 0.0, 1.975322], [2.538432, 2.8205, 1.975322], [1.269225, 1.551275, 4.148163], [4.089725, 1.269225, 3.753124], [1.551275, 4.371775, 4.148163], [4.371775, 4.089725, 3.753124], [-0.282068, 0.0, 5.925966], [3.102568, 2.8205, 5.925966], [0.0, 0.0, 0.0], [2.8205, 2.8205, 0.0], [0.0, 0.0, 3.950644], [2.8205, 2.8205, 3.950644], [2.8205, 0.0, 1.975322], [0.0, 2.8205, 1.975322], [2.8205, 0.0, 5.925966], [0.0, 2.8205, 5.925966]]}, "structure_after_relaxing_A": {"symbols": ["O", "O", "O", "O", "O", "O", "O", "O", "O", "O", "O", "O", "Hf", "Ti", "Ti", "Ti", "Sr", "Pb", "Sr", "Pb"], "cell": [[5.641, 0.0, 0.0], [0.0, 5.641, 0.0], [0.009087, -0.028653, 7.912996]], "positions": [[1.322164, 1.561718, 7.720839], [4.012342, 1.272498, 0.096478], [1.637745, 4.339849, 7.816519], [4.327923, 4.050629, 0.192157], [0.204468, 0.047706, 2.046136], [2.634529, 2.768487, 1.999982], [1.442092, 1.370751, 4.125908], [4.233719, 1.396798, 3.85742], [1.416368, 4.215549, 4.055577], [4.207995, 4.241596, 3.787088], [5.44562, -0.076359, 5.866861], [3.015558, 2.84386, 5.913014], [-0.0, 0.0, 0.0], [2.8205, 2.8205, -0.0], [0.004544, -0.014326, 3.956498], [2.825044, 2.806174, 3.956498], [2.819775, -0.028901, 2.026587], [-0.008689, 2.806641, 2.048445], [2.830313, 0.000248, 5.886409], [0.017776, 2.805706, 5.864551]]}}, {"material": "CaHfO₃", "is_an_ordered_model_of_an_alloy": false, "strains_along_the_cell_vectors_in_the_plane_percent": [0.0, 0.0], "principal_strains_in_the_plane_percent": [0.0, 0.0], "strain_along_the_growth_percent": -0.04, "mean_bonds_A": {"Hf–O": 2.082}, "mean_B_O_B_angles_degrees": {"in the plane": 147.2, "across the plane": 145.7}, "electronic_permittivity_r2scan": 4.09, "share_of_exact_exchange": 0.245, "orbitals_of_the_edges_r2scan": {"valence": {"O 2p": 0.982, "Hf 5p": 0.007, "Hf 4f": 0.009}, "conduction": {"O 2p": 0.034, "Hf 5d": 0.966}}, "gap_eV": {"r²SCAN": 4.946, "HSE06": 6.06, "dielectric-dependent hybrid": 6.765, "that hybrid with spin–orbit coupling": 6.698}, "structure_before_relaxing_A": {"symbols": ["O", "O", "O", "O", "O", "O", "O", "O", "O", "O", "O", "O", "Hf", "Hf", "Hf", "Hf", "Ca", "Ca", "Ca", "Ca"], "cell": [[5.641, 0.0, 0.0], [0.0, 5.641, 0.0], [0.0, 0.0, 7.977]], "positions": [[1.269225, 1.551275, -0.199439], [4.089725, 1.269225, 0.199439], [1.551275, 4.371775, -0.199439], [4.371775, 4.089725, 0.199439], [0.28203, 0.0, 1.99425], [2.53847, 2.8205, 1.99425], [1.269225, 1.551275, 4.187939], [4.089725, 1.269225, 3.789061], [1.551275, 4.371775, 4.187939], [4.371775, 4.089725, 3.789061], [-0.28203, 0.0, 5.98275], [3.10253, 2.8205, 5.98275], [0.0, 0.0, 0.0], [2.8205, 2.8205, 0.0], [0.0, 0.0, 3.9885], [2.8205, 2.8205, 3.9885], [2.8205, 0.0, 1.99425], [0.0, 2.8205, 1.99425], [2.8205, 0.0, 5.98275], [0.0, 2.8205, 5.98275]]}, "structure_after_relaxing_A": {"symbols": ["O", "O", "O", "O", "O", "O", "O", "O", "O", "O", "O", "O", "Hf", "Hf", "Hf", "Hf", "Ca", "Ca", "Ca", "Ca"], "cell": [[5.641, 0.0, 0.0], [0.0, 5.641, 0.0], [0.0, 0.0, 7.97383]], "positions": [[1.128593, 1.690148, 7.54097], [3.949093, 1.130352, 0.43286], [1.691907, 4.510648, 7.54097], [4.512407, 3.950852, 0.43286], [0.578822, 0.209228, 1.993457], [2.241678, 3.029728, 1.993457], [1.128593, 1.690148, 4.419775], [3.949093, 1.130352, 3.554055], [1.691907, 4.510648, 4.419775], [4.512407, 3.950852, 3.554055], [5.062178, -0.209228, 5.980372], [3.399322, 2.611272, 5.980372], [0.0, 0.0, -0.0], [2.8205, 2.8205, -0.0], [0.0, 0.0, 3.986915], [2.8205, 2.8205, 3.986915], [2.877977, -0.253502, 1.993457], [-0.057477, 2.566998, 1.993457], [2.763023, 0.253502, 5.980372], [0.057477, 3.074002, 5.980372]]}}], "superlattice": {"thicknesses_A": {"CaHfO₃": 21.9, "Sr₀.₅Pb₀.₅Hf₀.₂₅Ti₀.₇₅O₃": 25.7}, "atoms_held": [1, 3, 6, 8, 11, 14, 17, 20, 23, 26, 29, 31, 34, 36, 39, 42, 45, 48, 51, 53, 56, 59, 63, 66, 70, 73, 76, 79, 82, 85, 89, 92, 95, 98, 102, 105, 108, 111, 115, 118], "structure_before_relaxing_A": {"symbols": ["O", "O", "O", "O", "O", "O", "O", "O", "O", "O", "O", "O", "O", "O", "O", "O", "O", "O", "O", "O", "O", "O", "O", "O", "O", "O", "O", "O", "O", "O", "O", "O", "O", "Hf", "Hf", "Hf", "Hf", "Hf", "Hf", "Hf", "Hf", "Hf", "Hf", "Hf", "Ca", "Ca", "Ca", "Ca", "Ca", "Ca", "Ca", "Ca", "Ca", "Ca", "Ca", "O", "O", "O", "O", "O", "O", "O", "O", "O", "O", "O", "O", "O", "O", "O", "O", "O", "O", "O", "O", "O", "O", "O", "O", "O", "O", "O", "O", "O", "O", "O", "O", "O", "O", "O", "O", "O", "O", "O", "Hf", "Hf", "Hf", "Ti", "Ti", "Ti", "Ti", "Ti", "Ti", "Ti", "Ti", "Ti", "Ti", "Sr", "Sr", "Sr", "Pb", "Pb", "Pb", "Sr", "Sr", "Sr", "Sr", "Pb", "Pb", "Pb"], "cell": [[5.641, 0.0, 0.0], [0.0, 5.641, 0.0], [0.029533, -0.093122, 47.64527]], "positions": [[1.158126, 1.597026, 47.21241], [1.128593, 1.690148, 7.54097], [1.128593, 1.690148, 15.5148], [3.949093, 1.130352, 8.40669], [3.949093, 1.130352, 16.38052], [1.72144, 4.417526, 47.21241], [1.691907, 4.510648, 7.54097], [1.691907, 4.510648, 15.5148], [4.512407, 3.950852, 8.40669], [4.512407, 3.950852, 16.38052], [0.578822, 0.209228, 1.993457], [0.578822, 0.209228, 9.967287], [0.578822, 0.209228, 17.941117], [2.241678, 3.029728, 1.993457], [2.241678, 3.029728, 9.967287], [2.241678, 3.029728, 17.941117], [1.128593, 1.690148, 4.419775], [1.128593, 1.690148, 12.393605], [1.128593, 1.690148, 20.367435], [3.949093, 1.130352, 3.554055], [3.949093, 1.130352, 11.527885], [3.949093, 1.130352, 19.501715], [1.691907, 4.510648, 4.419775], [1.691907, 4.510648, 12.393605], [1.691907, 4.510648, 20.367435], [4.512407, 3.950852, 3.554055], [4.512407, 3.950852, 11.527885], [4.512407, 3.950852, 19.501715], [5.062178, 5.431772, 5.980372], [5.062178, 5.431772, 13.954202], [3.399322, 2.611272, 5.980372], [3.399322, 2.611272, 13.954202], [3.399322, 2.611272, 21.928032], [0.0, 0.0, 0.0], [5.641, 0.0, 7.97383], [5.641, 0.0, 15.94766], [2.8205, 2.8205, 7.97383], [2.8205, 2.8205, 15.94766], [5.641, 0.0, 3.986915], [5.641, 0.0, 11.960745], [5.641, 0.0, 19.934575], [2.8205, 2.8205, 3.986915], [2.8205, 2.8205, 11.960745], [2.8205, 2.8205, 19.934575], [2.877977, 5.387498, 1.993457], [2.877977, 5.387498, 9.967287], [2.877977, 5.387498, 17.941117], [5.583523, 2.566998, 1.993457], [5.583523, 2.566998, 9.967287], [5.583523, 2.566998, 17.941117], [2.763023, 0.253502, 5.980372], [2.763023, 0.253502, 13.954202], [0.057477, 3.074002, 5.980372], [0.057477, 3.074002, 13.954202], [0.057477, 3.074002, 21.928032], [1.315349, 1.583208, 23.714124], [1.324436, 1.554555, 31.62712], [1.333523, 1.525902, 39.540116], [4.014614, 1.265335, 24.002759], [4.023701, 1.236682, 31.915755], [4.032788, 1.208029, 39.828751], [4.012342, 1.272498, 0.096478], [1.63093, 4.361339, 23.809804], [1.640017, 4.332686, 31.7228], [1.649104, 4.304033, 39.635796], [4.330195, 4.043466, 24.098438], [4.339282, 4.014813, 32.011434], [4.348369, 3.98616, 39.92443], [4.327923, 4.050629, 0.192157], [0.20674, 0.040543, 25.952417], [0.215827, 0.01189, 33.865413], [0.224914, -0.016763, 41.778409], [2.636801, 2.761324, 25.906263], [2.645888, 2.732671, 33.819259], [2.654975, 2.704018, 41.732255], [1.444364, 1.363588, 28.032189], [1.453451, 1.334935, 35.945185], [1.462538, 1.306282, 43.858181], [4.235991, 1.389635, 27.763701], [4.245078, 1.360982, 35.676697], [4.254165, 1.332329, 43.589693], [1.41864, 4.208386, 27.961858], [1.427727, 4.179733, 35.874854], [1.436814, 4.15108, 43.78785], [4.210267, 4.234433, 27.693369], [4.219354, 4.20578, 35.606365], [4.228441, 4.177127, 43.519361], [5.438805, 5.586131, 21.860146], [5.447892, 5.557478, 29.773142], [5.456979, 5.528825, 37.686138], [5.466066, 5.500172, 45.599134], [3.01783, 2.836697, 29.819295], [3.026917, 2.808044, 37.732291], [3.036004, 2.779391, 45.645287], [5.643272, -0.007163, 23.906281], [5.652359, -0.035816, 31.819277], [5.661446, -0.064469, 39.732273], [2.822772, 2.813337, 23.906281], [2.831859, 2.784684, 31.819277], [2.840946, 2.756031, 39.732273], [2.8205, 2.8205, -0.0], [5.647816, -0.021489, 27.862779], [5.656903, -0.050142, 35.775775], [5.66599, -0.078795, 43.688771], [2.827316, 2.799011, 27.862779], [2.836403, 2.770358, 35.775775], [2.84549, 2.741705, 43.688771], [2.822047, -0.036064, 25.932868], [2.831134, -0.064717, 33.845864], [2.840221, 5.54763, 41.75886], [5.634583, 2.799478, 25.954726], [5.64367, 2.770825, 33.867722], [5.652757, 2.742172, 41.780718], [2.823498, 0.021738, 21.879694], [2.832585, -0.006915, 29.79269], [2.841672, -0.035568, 37.705686], [2.850759, -0.064221, 45.618682], [0.020048, 2.798543, 29.770832], [0.029135, 2.76989, 37.683828], [0.038222, 2.741237, 45.596824]]}, "structure_after_relaxing_A": {"symbols": ["O", "O", "O", "O", "O", "O", "O", "O", "O", "O", "O", "O", "O", "O", "O", "O", "O", "O", "O", "O", "O", "O", "O", "O", "O", "O", "O", "O", "O", "O", "O", "O", "O", "Hf", "Hf", "Hf", "Hf", "Hf", "Hf", "Hf", "Hf", "Hf", "Hf", "Hf", "Ca", "Ca", "Ca", "Ca", "Ca", "Ca", "Ca", "Ca", "Ca", "Ca", "Ca", "O", "O", "O", "O", "O", "O", "O", "O", "O", "O", "O", "O", "O", "O", "O", "O", "O", "O", "O", "O", "O", "O", "O", "O", "O", "O", "O", "O", "O", "O", "O", "O", "O", "O", "O", "O", "O", "O", "O", "Hf", "Hf", "Hf", "Ti", "Ti", "Ti", "Ti", "Ti", "Ti", "Ti", "Ti", "Ti", "Ti", "Sr", "Sr", "Sr", "Pb", "Pb", "Pb", "Sr", "Sr", "Sr", "Sr", "Pb", "Pb", "Pb"], "cell": [[5.641, 0.0, 0.0], [0.0, 5.641, 0.0], [0.029533, -0.093122, 47.64527]], "positions": [[1.297372, 1.582618, 47.438043], [1.128593, 1.690148, 7.54097], [1.131724, 1.687136, 15.493644], [3.949093, 1.130352, 8.40669], [3.944529, 1.12819, 16.383137], [1.724274, 4.363351, 47.462069], [1.691907, 4.510648, 7.54097], [1.687392, 4.508634, 15.519764], [4.512407, 3.950852, 8.40669], [4.511104, 3.953936, 16.383859], [0.530296, 0.21386, 2.007614], [0.578822, 0.209228, 9.967287], [0.575389, 0.243641, 17.924571], [2.32378, 2.973819, 1.947485], [2.241678, 3.029728, 9.967287], [2.243858, 3.000164, 17.932987], [1.136325, 1.671106, 4.415478], [1.128593, 1.690148, 12.393605], [1.075735, 1.74041, 20.367599], [3.916978, 1.087272, 3.549104], [3.949093, 1.130352, 11.527885], [3.934092, 1.13651, 19.55716], [1.68318, 4.486399, 4.388756], [1.691907, 4.510648, 12.393605], [1.700166, 4.534925, 20.214319], [4.540071, 3.911996, 3.547538], [4.512407, 3.950852, 11.527885], [4.48082, 3.978137, 19.507361], [5.055557, 5.425078, 5.980743], [5.062178, 5.431772, 13.954202], [3.40081, 2.607361, 5.970505], [3.399322, 2.611272, 13.954202], [3.277174, 2.792351, 21.98292], [0.028688, -0.063464, 0.048841], [5.641, 0.0, 7.97383], [5.636703, 0.008184, 15.939237], [2.8205, 2.8205, 7.97383], [2.819457, 2.818236, 15.944911], [5.62096, -0.002991, 3.995586], [5.641, 0.0, 11.960745], [5.655666, 0.001375, 19.896326], [2.836286, 2.809653, 3.977395], [2.8205, 2.8205, 11.960745], [2.789015, 2.818137, 19.929552], [2.850802, 5.397487, 1.901341], [2.877977, 5.387498, 9.967287], [2.871175, 5.378769, 17.958916], [5.589885, 2.586481, 1.910253], [5.583523, 2.566998, 9.967287], [5.576047, 2.588755, 17.957195], [2.750281, 0.248156, 5.957953], [2.763023, 0.253502, 13.954202], [0.065759, 3.067904, 5.964643], [0.057477, 3.074002, 13.954202], [0.027861, 3.034834, 22.042541], [1.275336, 1.606113, 23.596498], [1.324436, 1.554555, 31.62712], [1.289087, 1.567945, 39.576963], [3.990638, 1.250966, 24.108148], [4.023701, 1.236682, 31.915755], [4.007069, 1.209722, 39.829921], [4.0113, 1.295493, 0.329155], [1.574807, 4.313784, 23.709365], [1.640017, 4.332686, 31.7228], [1.6444, 4.332523, 39.634356], [4.319331, 4.044768, 24.169402], [4.339282, 4.014813, 32.011434], [4.331688, 4.006314, 39.91499], [4.378746, 4.048889, 0.383655], [0.258685, -0.121312, 25.96314], [0.215827, 0.01189, 33.865413], [0.217586, 0.080437, 41.796684], [2.597431, 2.76386, 25.914826], [2.645888, 2.732671, 33.819259], [2.624846, 2.767884, 41.73277], [1.446624, 1.300996, 28.030047], [1.453451, 1.334935, 35.945185], [1.444081, 1.423671, 43.874032], [4.240345, 1.312437, 27.759415], [4.245078, 1.360982, 35.676697], [4.210684, 1.388497, 43.565857], [1.445396, 4.156872, 28.013869], [1.427727, 4.179733, 35.874854], [1.439311, 4.266281, 43.827348], [4.207745, 4.159294, 27.684915], [4.219354, 4.20578, 35.606365], [4.224584, 4.25565, 43.57736], [5.265595, 5.41852, 21.926995], [5.43562, 5.465958, 29.773245], [5.456979, 5.528825, 37.686138], [5.424147, 5.704078, 45.636306], [3.049724, 2.803126, 29.833588], [3.026917, 2.808044, 37.732291], [3.071791, 2.761341, 45.676489], [5.626424, 0.074765, 23.91462], [5.652359, -0.035816, 31.819277], [5.665428, -0.082431, 39.734951], [2.846475, 2.862263, 23.903062], [2.831859, 2.784684, 31.819277], [2.867877, 2.755455, 39.749756], [2.781601, 2.790313, 0.073133], [5.65425, 0.120706, 27.872999], [5.656903, -0.050142, 35.775775], [5.664755, -0.198252, 43.711394], [2.801389, 2.898419, 27.8571], [2.836403, 2.770358, 35.775775], [2.900734, 2.666786, 43.738072], [2.822328, 0.015663, 25.979792], [2.831134, -0.064717, 33.845864], [2.856107, 5.49434, 41.753535], [5.615855, 2.97719, 25.971595], [5.64367, 2.770825, 33.867722], [5.789196, 2.607377, 41.758246], [2.796343, 0.160894, 21.997104], [2.827213, 0.048189, 29.818885], [2.841672, -0.035568, 37.705686], [2.862739, -0.077682, 45.602864], [-0.042489, 2.916462, 29.803094], [0.029135, 2.76989, 37.683828], [0.085723, 2.59562, 45.600682]]}}, "run_times": ["r²SCAN relaxation of a strained layer in the DFT code, 4 runs (20 atoms): 33 to 115 s each on 16 vCPUs (AMD EPYC, Intel Xeon).", "r²SCAN bands and permittivity of a strained layer in the DFT code, 2 runs (20 atoms): 68 to 193 s each on 16 vCPUs (AMD EPYC, Intel Xeon).", "r²SCAN, HSE06, dielectric-dependent hybrid and spin–orbit levels of a strained layer in the DFT code, 2 runs (20 atoms): 170 to 183 s each on 16 vCPUs (AMD EPYC).", "r²SCAN relaxation of the superlattice (120 atoms): 495 s on 16 vCPUs (Intel Xeon)."]}